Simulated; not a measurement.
{"material": "amorphous SiO₂/largely crystalline HfO₂ with an oxide layer of 75% B and 25% Ga", "family": "dipole layers between amorphous silica and largely crystalline hafnia", "design": {"dopant": "B", "codopant": "Ga", "share": 25}, "added_cations_1e14_per_cm2": {"B": 5.44, "Ga": 1.81}, "method": "Learned potentials made this structure. NEP89 quenched the two films, and PET-MAD relaxed them, and then, with every mass set to 25 u, melted the middle of the stack at 5000 K, held it at 3200 K for 4.5 ps, cooled it to 1400 K in 9 ps and then to 100 K, and relaxed it. r²SCAN at 500 eV (PAW, Γ point, dipole correction) then relaxed it for up to 12 steps, towards 0.12 eV/Å. Atoms tagged 0 stayed where the potentials put them, and those tagged 2 moved as one body. The undoped stacks' and crystalline oxides' values were calculated beforehand in the DFT code, with the same PAW files. A threshold shift is the vacuum step of a blank, which is the same stack with a layer of HfO₂, less this stack's.", "check_against_measurements": "This method missed its check: for six elements, differences between mean shifts were 0.32 V off, where 0.25 was allowed and predicting no change gives 0.44. That supports a large change's direction, and not its size. The other quantities are unchecked. No measured shift was compared for B. No measured shift was compared for Ga.", "limits": "There is no silicon channel, gate metal or fixed charge, and the layer was put at the interface by hand. The potentials have no explicit long-range electrostatics. PET-MAD's energies favour large dipoles more than r²SCAN's do, so it probably exaggerates differences between layers. The slab's free faces can set its gap. The melt's height is fixed by an assumed volume for each oxide, which the added thickness mostly repeats.", "note": "This is one small glass. Its step scatters from glass to glass by 0.6 to 1.2 V, depending on the layer, so only the mean of many is a prediction. A state's shares are as the DFT code divides it among the atoms, and another division would give other shares.", "zero_of_the_shifts": "The blank only adds HfO₂ to HfO₂, which should shift nothing, yet its vacuum step lies 0.26 ± 0.05 V from that of the stack with no layer, for an unknown cause. So the zero of these shifts is unsure by about that much, and those from the blank were mostly more negative than the measured ones.", "threshold_shift_of_all_cells_V": {"mean": 0.026, "standard_error": 0.08, "cells": 128, "mean_from_the_stack_with_no_layer": 0.29}, "r2SCAN": {"vacuum_step_hafnia_less_silica_eV": -1.865, "slab_gap_eV": 4.458, "highest_filled_state_shares": {"Si": 0.0, "O": 0.95, "Hf": 0.05, "B": 0.0, "Ga": 0.0}, "lowest_empty_state_shares": {"Si": 0.0, "O": 0.43, "Hf": 0.44, "B": 0.01, "Ga": 0.12}, "threshold_shift_V": 0.171, "largest_force_left_eV_per_angstrom": 0.044, "dopants": {"B": {"effective_coordination_number": 2.98, "oxygen_bond_angstrom": 1.366, "share_of_its_oxygens_on_Si": 0.36, "share_of_its_oxygens_on_Hf": 0.36}, "Ga": {"effective_coordination_number": 4.4, "oxygen_bond_angstrom": 1.897, "share_of_its_oxygens_on_Si": 0.22, "share_of_its_oxygens_on_Hf": 0.78}}, "Si_O_Si_bridges": 43, "oxygens_on_one_Si": 10, "O_O_bonds": 0}, "structure_from_the_learned_potentials": {"cell_angstrom": [10.5, 10.5, 29.0], "elements": "Si O O O O O Si O O O O O Si Si O Si O O O Si O O O Si O Si Si Si O O Si Si O Si Si Si O O O Si Si O Si O O Si O O O O O Si O Si O O O O Si O Si O Si O O O O O O O O O O O O O O O Hf Hf O O O O O Hf Hf Hf Hf O O O O O O O Hf O Hf Hf O Hf O Hf Hf O O O O O Hf O O O O O O Hf O O O Hf O O Hf Hf O Hf O O Hf O Hf Hf O Hf O O O O O O Hf Hf B O O B B O B B O Ga O B O Ga O O O O O O", "tags": "11011111001111111000010010000111011000100000100000101010101000101110011111122212122121211121221121222221222111211212211212111112221221221112221111111111111111111111", "positions_angstrom": [[9.091, 3.056, 11.464], [4.024, 3.347, 13.947], [5.498, 1.942, 7.986], [5.429, 8.024, 12.009], [8.529, 2.101, 12.644], [1.691, 5.195, 10.557], [2.328, 6.43, 9.675], [1.012, 7.704, 17.189], [8.62, 5.064, 6.886], [3.021, 6.167, 8.192], [3.616, 0.215, 12.388], [7.749, 3.872, 11.018], [6.211, 9.004, 10.974], [7.115, 1.605, 13.312], [1.663, 3.78, 12.985], [4.278, 4.957, 14.286], [5.848, 5.638, 10.903], [2.45, 4.68, 5.983], [6.457, 4.384, 8.215], [3.416, 8.642, 6.447], [3.221, 0.674, 7.626], [8.177, 5.875, 9.456], [1.993, 8.897, 7.243], [6.089, 3.212, 7.163], [2.786, 5.027, 15.07], [8.752, 9.887, 7.508], [2.376, 6.126, 6.677], [6.188, 8.374, 7.998], [5.011, 3.895, 6.16], [3.912, 1.754, 10.158], [1.019, 4.932, 12.034], [4.664, 0.938, 11.386], [9.232, 0.253, 6.208], [7.468, 5.462, 10.856], [2.441, 3.534, 14.382], [0.744, 7.982, 7.769], [3.233, 3.182, 7.978], [9.786, 8.64, 7.68], [1.14, 7.51, 9.304], [7.53, 5.58, 8.002], [8.826, 3.444, 6.787], [0.48, 1.343, 7.826], [0.002, 1.269, 6.266], [3.533, 9.895, 5.416], [3.559, 6.952, 10.578], [3.462, 3.5, 6.379], [7.404, 2.807, 6.316], [4.726, 8.61, 7.38], [8.807, 0.345, 8.827], [3.287, 2.171, 5.472], [5.568, 5.222, 15.166], [3.953, 1.818, 8.527], [1.152, 0.264, 13.315], [2.821, 0.724, 6.019], [10.049, 4.315, 11.822], [9.991, 2.781, 5.859], [5.85, 1.655, 12.241], [9.069, 2.975, 8.329], [4.749, 6.599, 11.614], [6.768, 6.92, 7.58], [9.789, 1.638, 8.886], [0.836, 6.633, 6.839], [2.545, 9.924, 13.3], [7.237, 9.408, 7.334], [5.342, 10.266, 10.524], [9.939, 2.07, 10.445], [1.802, 2.426, 15.367], [3.229, 7.18, 5.766], [1.272, 0.677, 5.505], [8.022, 6.551, 11.938], [6.8, 2.504, 14.598], [6.394, 8.261, 9.578], [3.764, 5.285, 19.922], [8.924, 1.585, 19.85], [1.079, 5.623, 19.405], [10.095, 5.344, 23.534], [2.038, 5.35, 23.574], [7.606, 3.602, 21.766], [1.17, 0.514, 15.27], [0.89, 0.094, 23.154], [8.183, 8.267, 13.65], [10.133, 3.594, 21.577], [2.039, 8.843, 23.574], [9.072, 5.46, 19.943], [4.84, 5.356, 23.515], [10.389, 0.13, 19.421], [3.471, 8.848, 22.039], [0.024, 3.776, 19.461], [2.511, 1.95, 18.232], [3.714, 8.826, 19.816], [4.841, 1.855, 23.517], [8.996, 8.894, 19.958], [10.132, 7.096, 21.578], [4.881, 7.1, 21.557], [3.83, 3.612, 17.898], [6.187, 1.918, 19.634], [8.723, 5.352, 22.062], [6.195, 8.805, 19.83], [8.723, 1.852, 22.061], [0.891, 7.096, 23.156], [7.608, 7.104, 21.766], [6.131, 0.104, 23.149], [4.84, 8.853, 23.513], [5.144, 0.099, 19.441], [0.892, 3.595, 23.156], [2.352, 0.096, 21.756], [4.88, 3.599, 21.561], [3.761, 0.115, 17.957], [8.657, 1.511, 16.504], [1.074, 8.909, 19.507], [6.133, 3.603, 23.149], [1.416, 3.699, 17.97], [8.92, 7.148, 18.046], [7.28, 5.353, 23.578], [0.985, 1.854, 19.61], [2.355, 3.599, 21.759], [10.096, 8.852, 23.533], [7.605, 8.769, 18.423], [6.56, 3.571, 17.567], [2.042, 1.845, 23.573], [9.185, 10.125, 17.794], [6.133, 7.103, 23.146], [6.283, 5.288, 19.597], [8.981, 3.646, 18.266], [5.011, 7.049, 19.408], [7.803, 5.409, 18.246], [1.174, 7.709, 14.821], [3.472, 1.848, 22.042], [7.283, 1.855, 23.584], [7.604, 0.105, 21.767], [5.118, 3.618, 19.419], [7.28, 8.855, 23.579], [3.471, 5.351, 22.041], [2.521, 8.912, 18.094], [2.352, 7.099, 21.754], [8.722, 8.854, 22.06], [1.319, 0.292, 17.54], [7.405, 0.037, 13.771], [3.679, 1.872, 19.894], [4.879, 0.102, 21.56], [10.1, 1.845, 23.53], [10.131, 0.092, 21.574], [10.356, 7.198, 19.428], [7.725, 1.933, 18.227], [9.211, 0.288, 16.525], [6.432, 7.146, 17.907], [8.738, 6.016, 14.077], [9.057, 5.797, 15.371], [8.308, 6.968, 13.199], [3.434, 6.971, 18.017], [0.64, 7.186, 15.969], [7.743, 9.429, 13.046], [8.151, 5.093, 16.146], [2.641, 5.19, 18.335], [2.854, 9.99, 14.935], [1.487, 7.441, 13.505], [2.273, 8.368, 12.85], [6.712, 3.921, 15.668], [7.588, 9.453, 11.675], [9.881, 10.218, 15.527], [10.237, 6.144, 15.956], [1.011, 6.34, 12.848], [4.21, 5.893, 12.964], [6.664, 0.05, 18.013]]}, "structure_after_r2SCAN": {"cell_angstrom": [10.5, 10.5, 29.0], "elements": "Si O O O O O Si O O O O O Si Si O Si O O O Si O O O Si O Si Si Si O O Si Si O Si Si Si O O O Si Si O Si O O Si O O O O O Si O Si O O O O Si O Si O Si O O O O O O O O O O O O O O O Hf Hf O O O O O Hf Hf Hf Hf O O O O O O O Hf O Hf Hf O Hf O Hf Hf O O O O O Hf O O O O O O Hf O O O Hf O O Hf Hf O Hf O O Hf O Hf Hf O Hf O O O O O O Hf Hf B O O B B O B B O Ga O B O Ga O O O O O O", "tags": "11011111001111111000010010000111011000100000100000101010101000101110011111122212122121211121221121222221222111211212211212111112221221221112221111111111111111111111", "positions_angstrom": [[9.158, 3.153, 11.433], [4.179, 3.683, 13.818], [5.498, 1.942, 7.986], [5.475, 8.228, 11.937], [8.633, 2.214, 12.642], [1.855, 5.195, 10.53], [2.372, 6.484, 9.655], [1.144, 7.916, 16.911], [8.62, 5.064, 6.886], [3.021, 6.167, 8.192], [3.951, 0.22, 12.389], [7.806, 4.013, 11.094], [6.314, 9.15, 10.898], [7.173, 1.761, 13.226], [1.71, 3.956, 13.071], [4.388, 5.289, 14.185], [5.869, 5.761, 10.935], [2.45, 4.68, 5.983], [6.457, 4.384, 8.215], [3.416, 8.642, 6.447], [3.221, 0.674, 7.626], [8.198, 5.908, 9.434], [1.993, 8.897, 7.243], [6.089, 3.212, 7.163], [2.947, 5.28, 15.066], [8.752, 9.887, 7.508], [2.376, 6.126, 6.677], [6.188, 8.374, 7.998], [5.011, 3.895, 6.16], [3.906, 1.798, 10.157], [1.119, 5.015, 11.978], [4.816, 1.04, 11.296], [9.232, 0.253, 6.208], [7.489, 5.587, 10.85], [2.638, 3.782, 14.373], [0.744, 7.982, 7.769], [3.233, 3.182, 7.978], [9.786, 8.64, 7.68], [1.136, 7.511, 9.308], [7.53, 5.58, 8.002], [8.826, 3.444, 6.787], [0.48, 1.343, 7.826], [0.002, 1.269, 6.266], [3.533, 9.895, 5.416], [3.608, 7.118, 10.478], [3.462, 3.5, 6.379], [7.404, 2.807, 6.316], [4.726, 8.61, 7.38], [8.807, 0.345, 8.827], [3.287, 2.171, 5.472], [5.752, 5.574, 14.928], [3.953, 1.818, 8.527], [1.464, 0.541, 13.055], [2.821, 0.724, 6.019], [10.167, 4.377, 11.749], [9.991, 2.781, 5.859], [5.979, 1.838, 12.091], [9.069, 2.975, 8.329], [4.784, 6.814, 11.534], [6.768, 6.92, 7.58], [9.789, 1.638, 8.886], [0.836, 6.633, 6.839], [2.73, 10.027, 13.164], [7.237, 9.408, 7.334], [5.519, 10.433, 10.364], [9.953, 2.114, 10.431], [2.177, 2.584, 15.36], [3.229, 7.18, 5.766], [1.272, 0.677, 5.505], [8.028, 6.756, 11.849], [6.784, 2.692, 14.464], [6.45, 8.287, 9.572], [3.967, 5.609, 19.45], [9.135, 1.887, 19.418], [1.295, 5.957, 18.996], [10.32, 5.668, 23.073], [2.263, 5.674, 23.112], [7.831, 3.926, 21.304], [1.298, 0.758, 15.001], [1.115, 0.418, 22.693], [8.164, 8.43, 13.614], [10.358, 3.918, 21.116], [2.264, 9.168, 23.112], [9.291, 5.796, 19.493], [5.065, 5.68, 23.054], [10.607, 0.439, 18.975], [3.696, 9.173, 21.578], [0.244, 4.116, 19.021], [2.7, 2.29, 17.725], [3.924, 9.156, 19.339], [5.066, 2.179, 23.056], [9.199, 9.214, 19.493], [10.357, 7.42, 21.116], [5.106, 7.425, 21.096], [4.044, 3.921, 17.432], [6.409, 2.224, 19.222], [8.948, 5.676, 21.6], [6.393, 9.137, 19.374], [8.948, 2.176, 21.6], [1.116, 7.421, 22.695], [7.833, 7.428, 21.305], [6.356, 0.428, 22.688], [5.065, 9.177, 23.052], [5.332, 0.437, 18.971], [1.117, 3.92, 22.695], [2.577, 0.42, 21.294], [5.105, 3.923, 21.1], [3.938, 0.444, 17.493], [8.9, 1.869, 16.061], [1.296, 9.234, 19.08], [6.358, 3.927, 22.687], [1.626, 4.068, 17.542], [9.087, 7.469, 17.593], [7.505, 5.678, 23.117], [1.184, 2.189, 19.116], [2.58, 3.923, 21.298], [10.32, 9.176, 23.072], [7.783, 9.092, 17.966], [6.743, 3.881, 17.237], [2.267, 2.169, 23.112], [9.339, 10.483, 17.372], [6.358, 7.428, 22.684], [6.479, 5.62, 19.194], [9.178, 3.949, 17.869], [5.212, 7.372, 18.949], [7.997, 5.731, 17.866], [1.203, 7.892, 14.564], [3.697, 2.172, 21.58], [7.508, 2.179, 23.122], [7.83, 0.429, 21.306], [5.32, 3.925, 18.967], [7.505, 9.179, 23.118], [3.696, 5.675, 21.58], [2.731, 9.229, 17.635], [2.577, 7.423, 21.293], [8.948, 9.178, 21.599], [1.458, 0.546, 17.154], [7.381, 0.193, 13.723], [3.893, 2.205, 19.412], [5.104, 0.426, 21.099], [10.325, 2.17, 23.069], [10.356, 0.416, 21.113], [10.574, 7.534, 18.947], [7.941, 2.232, 17.829], [9.361, 0.613, 16.098], [6.612, 7.456, 17.47], [9.12, 6.298, 13.827], [9.328, 5.954, 15.108], [8.413, 7.181, 13.075], [3.636, 7.3, 17.545], [0.788, 7.326, 15.727], [7.752, 9.593, 13.005], [8.325, 5.309, 15.784], [2.842, 5.528, 17.863], [2.878, 10.029, 14.829], [1.561, 7.601, 13.273], [2.352, 8.53, 12.635], [6.836, 4.202, 15.374], [7.667, 9.622, 11.628], [10.002, 10.48, 15.104], [10.501, 6.188, 15.771], [1.117, 6.491, 12.634], [4.152, 6.218, 12.897], [6.835, 0.384, 17.548]]}, "run_times": ["melt and quench of 2 cells with the learned potential PET-MAD, 64 runs (164 atoms): 2,203 to 5,410 s each on 4 vCPUs (AMD EPYC, Intel Xeon).", "r²SCAN relaxation, 128 runs (164 atoms): 99 to 746 s each on 16 vCPUs (AMD EPYC, Intel Xeon).", "HSE06 single point, 4 runs (164 atoms): 382 to 985 s each on 16 vCPUs (AMD EPYC, Intel Xeon)."]}